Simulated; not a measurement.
{"property": "adsorption energy", "adsorbate": "ethylenediamine", "adsorbate_name": "ethylenediamine", "adsorbate_formula": "C2H8N2", "surface": "α-cristobalite SiO₂(101) with 4.9 single silanols per nm²", "series": ["Adsorption of ethylenediamine on the metals, nitrides and oxides that meet in selective deposition, changing the surface"], "definition": "The energy of the slab with one adsorbate, less those of the relaxed clean slab and the free adsorbate, so that a negative one means binding. It has no zero-point, thermal or spin–orbit term.", "method": "Plane-wave PAW DFT, with a dipole correction and Gaussian smearing of 0.01 eV, extrapolated to none. r²SCAN+rVV10 relaxed the slabs at a cutoff of 570 eV with the Γ point. rev-vdW-DF2, RPBE-D3, HSE06-D3 and ωB97M-V are self-consistent single points on those structures, at 510 eV (570 for ωB97M-V). D3 is the dftd3 library's, with zero damping for RPBE and Becke–Johnson damping for HSE06. The free adsorbate is in a box, at Γ, relaxed from a conformer that the learned potential OrbMol chose. The DFT code's cutoffs are the middle of a smooth edge, and its single points have its search for lower electronic states. The slab's runs have no spin, and that with the adsorbate was tested for a magnetic state.", "slab": "The slab was cut from the bulk crystal, with two sheets of tetrahedra. Its lowest layers are held at the bulk's places, and their cut bonds are capped with H. Its top was annealed with the learned potential PET-MAD-S 1.6, and r²SCAN+rVV10 then chose among several forms. Its cell has 64 O, 32 Si and 16 H, and one adsorbate on one side, which is 0.61 per nm².", "search": "The learned potential PET-MAD with D3 and another learned potential proposed poses from 240 starts and 48 further moves. DFT took a few steps in 10 trials, and went on to relax 4. The search was for the whole molecule, and didn't look for its reactions, whose products may lie much lower. Starts were put in contact, so a barrier may lie between the gas and a structure here.", "known_errors": "Against 14 measured energies of small molecules on hydroxylated silica, r²SCAN+rVV10 failed our check. It missed them by 0.51 eV on average (95% of their mean), mostly binding too strongly, and changes between like cases by 0.30 eV (326%). The other methods' errors in the energies were 83% in rev-vdW-DF2, 78% in RPBE-D3, 101% in HSE06-D3 and 93% in ωB97M-V. All but one of those cases set a powder against the best site of a small patch of glass, which has deep hollows and strained Si. They leave out additions across a Si–O bond, by a rule made after the first results. On quartz, the one crystal, r²SCAN+rVV10's error was 5%. In 76 adsorptions of molecules on silicon and, less often, its oxide and nitride, mostly weak ones, the mean differences from our values corrected to CCSD(T) were 8% (0.05 eV) for r²SCAN+rVV10, 10% for rev-vdW-DF2, 12% for ωB97M-V, 15% for RPBE-D3 and 17% for HSE06-D3. In 70 random cases, two searches that were at least as thorough as this one differed by over 0.05 eV in five (by up to 1.2 eV, or about 50%), and in a sixth only one of them found a minimum with the molecule whole. So a lower structure is missed in a few per cent or more. In 25 cases, 1.3 to 2 times the area moved the energy by 0.02 eV on average (1%), and 0.19 at most. In 27 cases on nine crystalline faces, a slab half as thick again moved it by 0.01 eV on average (1%) and 0.08 at most, but on rutile TiO₂(110) the thickness moved it by up to 0.3 eV (12%).", "adsorption_energy_eV": {"r²SCAN+rVV10": -1.16, "rev-vdW-DF2": -1.11, "RPBE-D3": -1.06, "HSE06-D3": -1.13, "ωB97M-V": -1.03}, "agreement": "The 5 functionals agree on the sign. They span 0.13 eV, or 11% of r²SCAN+rVV10's value.", "log10_of_the_desorption_rate_per_s": {"about": "Only an estimate, which takes the binding energy for the barrier. Its prefactor of 1e16 per second is assumed, and could be off by two or three powers of ten. Each 0.1 eV of error in the energy is about another, and r²SCAN+rVV10 mostly binds too strongly, so the true rate is probably higher, and may lie outside the range. A reaction may come first.", "150 °C": {"r²SCAN+rVV10": 2, "range_over_the_functionals": [2, 4]}, "300 °C": {"r²SCAN+rVV10": 6, "range_over_the_functionals": [6, 7]}}, "in_r²SCAN+rVV10": {"geometry": {"about": "A bond here is a distance within 0.4 Å of the sum of two covalent radii, or 0.3 Å with H.", "binding": "No atom of it is within bonding distance of the surface. It donates 1 hydrogen bond and accepts 2 hydrogen bonds.", "hydrogen_bonds_ang": [{"surface O–H···N": 1.63}, {"surface O–H···N": 1.66}, {"adsorbate N–H···O": 2.1}], "height_of_its_lowest_N_over_the_outermost_O_ang": 1.28, "its_most_changed_bonds_free_and_adsorbed_ang": {"C–N": [[1.458, 1.479], [1.466, 1.465]], "C–H": [[1.104, 1.091], [1.099, 1.092], [1.093, 1.096], [1.092, 1.094]], "C–C": [[1.517, 1.528]]}, "largest_move_in_the_slab_but_for_H_ang": {"O": 0.29}, "shortest_distance_to_its_periodic_images_ang": 8.94}, "parts_of_the_energy_eV": {"straining_the_slab": 0.3, "straining_the_adsorbate": 0.07, "joining_the_two_in_those_shapes": -1.53}, "rVV10's_term_within_the_whole_eV": -0.21, "bader_charges_e": {"net_on_the_adsorbate's_atoms": 0.16, "at_its_closest_bonds_before_and_after": {"surface H (which had bonds to 1 O)": [0.62, 0.64], "adsorbate N (which had bonds to 1 C and 2 H)": [-1.05, -1.07], "adsorbate H (which had bonds to 1 N)": [0.34, 0.41], "surface O (which had bonds to 1 H and 1 Si)": [-1.46, -1.52]}}, "dipole_of_the_free_adsorbate_debye": 1.89, "shift_of_the_vacuum_level_on_adsorption_eV": -0.82, "other_relaxed_structures": [{"binding": "No atom of it is within bonding distance of the surface. It accepts 2 hydrogen bonds.", "energy_from_the_same_zero_eV": -1.15}], "structure": {"about": "In Å, from the slab's nearest atom, with z along the outward normal.", "cell_ang": [[12.857, 0.0, 0.0], [-2.052, 12.692, 0.0], [0.0, 0.0, 29.0]], "adsorbate": ["N 0.92 -4.15 1.18", "C 1.37 -3.10 2.12", "C 0.62 -1.79 1.89", "N 1.04 -1.06 0.68", "H 1.68 -4.79 0.96", "H 0.19 -4.70 1.60", "H 1.24 -3.41 3.16", "H 2.44 -2.93 1.96", "H 0.76 -1.13 2.75", "H -0.45 -1.99 1.81", "H 1.99 -0.72 0.79", "H 1.05 -1.70 -0.11"], "nearest_atoms_of_the_slab": ["H 0.00 0.00 0.00", "H 0.18 -3.57 -0.18", "O -0.30 -3.08 -0.93", "O 2.17 -1.23 -2.36", "H 3.42 -3.78 -0.66", "O 3.38 -2.82 -0.61", "O -0.66 0.57 -0.53", "O 3.60 -6.10 -0.95", "Si 3.53 -2.06 -2.04", "Si -0.39 -3.70 -2.40", "Si 0.98 -1.21 -3.47", "H 4.51 -6.12 -0.63", "O 0.16 -2.60 -3.47", "O 0.01 0.03 -3.09", "Si -0.26 1.17 -1.96", "O 0.49 -5.06 -2.51"]}}, "orbital_levels_from_the_vacuum_eV": {"about": "A thin slab's edges differ from a thick crystal's, and may be those of either face. An empty level within 1.2 eV of the vacuum is left out.", "r²SCAN+rVV10": {"clean_slab_over_the_whole_zone": {"highest_filled": -8.31, "lowest_empty": -1.59}, "free_adsorbate": {"highest_filled": -5.43}, "with_the_adsorbate_on_the_mesh": {"highest_filled": -6.25, "shares_of_those_on_the_adsorbate": [0.77]}}, "HSE06": {"clean_slab_over_the_whole_zone": {"highest_filled": -9.17, "lowest_empty": -1.4}, "free_adsorbate": {"highest_filled": -6.23}, "with_the_adsorbate_on_the_mesh": {"highest_filled": -7.01, "shares_of_those_on_the_adsorbate": [0.78]}}}, "runs_below": "They are those on the slab with its adsorbate, and any that ran out of memory. The references' had like inputs, and are left out with their warnings. The first steps were stopped after six on purpose, which the DFT code can call a failure.", "run_times": ["relaxations with a learned potential, and not DFT (124 atoms): 44 s on one shared H100.", "search for poses with the learned potential PET-MAD-S 1.6.0 and D3 (124 atoms): 1,730 s on 16 vCPUs (AMD EPYC).", "r²SCAN+rVV10 first steps from several poses in the DFT code, 3 runs (124 atoms): 145 to 249 s each on 8 vCPUs (AMD EPYC).", "r²SCAN+rVV10 relaxation, 4 runs (124 atoms): 44 to 374 s each on 8 vCPUs (AMD EPYC, Intel Xeon).", "r²SCAN+rVV10 single point, 2 runs (124 atoms): 140 to 209 s each on 8 vCPUs (AMD EPYC).", "rev-vdW-DF2 and RPBE single points (124 atoms): 39 s on 8 vCPUs (AMD EPYC).", "HSE06 single point (124 atoms): 20 s on one H200.", "ωB97M-V single point (124 atoms): 26 s on one H200."]}